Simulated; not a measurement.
{"material": "amorphous SiO₂/largely crystalline HfO₂ with an oxide layer of 75% Pb and 25% Sc", "family": "dipole layers between amorphous silica and largely crystalline hafnia", "design": {"dopant": "Sc", "codopant": "Pb", "share": 75}, "added_cations_1e14_per_cm2": {"Pb": 5.44, "Sc": 1.81}, "method": "Learned potentials made this structure. NEP89 quenched the two films, and PET-MAD relaxed them, and then, with every mass set to 25 u, melted the middle of the stack at 5000 K, held it at 3200 K for 4.5 ps, cooled it to 1400 K in 9 ps and then to 100 K, and relaxed it. r²SCAN at 500 eV (PAW, Γ point, dipole correction) then relaxed it for up to 12 steps, towards 0.12 eV/Å. Atoms tagged 0 stayed where the potentials put them, and those tagged 2 moved as one body. The undoped stacks' and crystalline oxides' values were calculated beforehand in the DFT code, with the same PAW files. A threshold shift is the vacuum step of a blank, which is the same stack with a layer of HfO₂, less this stack's.", "check_against_measurements": "This method missed its check: for six elements, differences between mean shifts were 0.32 V off, where 0.25 was allowed and predicting no change gives 0.44. That supports a large change's direction, and not its size. The other quantities are unchecked. No measured shift was compared for Pb. Measured with Sc alone, in other stacks: −0.05 V for a whole film of its oxide, with fixed charge taken out (Adachi et al., ECS Transactions 11(4), 157, 2007).", "limits": "There is no silicon channel, gate metal or fixed charge, and the layer was put at the interface by hand. The potentials have no explicit long-range electrostatics. PET-MAD's energies favour large dipoles more than r²SCAN's do, so it probably exaggerates differences between layers. The slab's free faces can set its gap. The melt's height is fixed by an assumed volume for each oxide, which the added thickness mostly repeats.", "note": "This is one small glass. Its step scatters from glass to glass by 0.6 to 1.2 V, depending on the layer, so only the mean of many is a prediction. A state's shares are as the DFT code divides it among the atoms, and another division would give other shares.", "zero_of_the_shifts": "The blank only adds HfO₂ to HfO₂, which should shift nothing, yet its vacuum step lies 0.26 ± 0.05 V from that of the stack with no layer, for an unknown cause. So the zero of these shifts is unsure by about that much, and those from the blank were mostly more negative than the measured ones.", "threshold_shift_of_all_cells_V": {"mean": -0.781, "standard_error": 0.069, "cells": 127, "mean_from_the_stack_with_no_layer": -0.507}, "r2SCAN": {"vacuum_step_hafnia_less_silica_eV": 0.327, "slab_gap_eV": 2.864, "highest_filled_state_shares": {"O": 0.94, "Si": 0.0, "Hf": 0.04, "Pb": 0.01, "Sc": 0.0}, "lowest_empty_state_shares": {"O": 0.36, "Si": 0.02, "Hf": 0.0, "Pb": 0.61, "Sc": 0.0}, "threshold_shift_V": -1.594, "largest_force_left_eV_per_angstrom": 1.045, "dopants": {"Pb": {"effective_coordination_number": 2.98, "oxygen_bond_angstrom": 2.311, "share_of_its_oxygens_on_Si": 0.63, "share_of_its_oxygens_on_Hf": 0.37}, "Sc": {"effective_coordination_number": 4.24, "oxygen_bond_angstrom": 2.032, "share_of_its_oxygens_on_Si": 0.5, "share_of_its_oxygens_on_Hf": 0.5}}, "Si_O_Si_bridges": 42, "oxygens_on_one_Si": 12, "O_O_bonds": 0}, "structure_from_the_learned_potentials": {"cell_angstrom": [10.5, 10.5, 29.0], "elements": "O O Si O O O O O O Si Si O Si Si Si O O O Si O O O Si O O O Si Si O O Si O O O Si O Si O O Si O O O O O Si O Si O Si Si O O Si Si Si O O O O O Si O O O O Si Si O O O O Hf O O Hf Hf O O Hf O O O Hf O O O O O O O O O Hf O O O Hf Hf O O Hf O Hf O O Hf O Hf O Hf O O O Hf O Hf Hf O O O O O Hf Hf O Hf Hf Hf Hf O O O O O O Hf O O O O Hf O O O Pb O O Pb Pb O O O Pb Pb Sc Sc O O Pb O", "tags": "01111011100000101111101111100001011011100010001001100011011011101101010121122121111122211211222211222111122221212111122222112112111111221122222211111111111111111", "positions_angstrom": [[4.499, 5.243, 7.881], [1.991, 2.465, 9.464], [6.682, 5.104, 11.672], [7.057, 6.7, 11.949], [2.538, 8.669, 11.592], [5.368, 9.921, 7.711], [8.12, 2.765, 14.073], [8.522, 0.336, 13.407], [9.078, 8.479, 7.967], [0.792, 3.009, 8.532], [7.914, 2.068, 6.258], [8.447, 5.785, 8.391], [2.76, 0.124, 5.517], [0.438, 2.083, 5.747], [8.648, 7.281, 8.987], [2.792, 8.955, 5.104], [0.052, 4.352, 11.522], [7.133, 7.752, 9.508], [9.374, 3.524, 10.865], [7.943, 4.311, 10.978], [1.629, 8.168, 13.923], [0.823, 3.657, 5.362], [3.803, 8.474, 10.606], [6.198, 0.808, 9.734], [9.687, 7.263, 10.205], [6.618, 1.738, 12.112], [3.169, 1.354, 12.904], [3.788, 9.513, 7.905], [1.086, 4.467, 7.813], [6.609, 2.054, 5.252], [2.963, 7.455, 5.935], [3.768, 7.032, 9.866], [4.731, 3.863, 5.627], [9.14, 2.087, 11.606], [4.314, 5.537, 9.512], [4.02, 1.155, 5.099], [3.045, 3.082, 10.528], [1.969, 0.259, 13.08], [5.289, 8.567, 11.283], [8.201, 5.135, 6.934], [9.337, 1.757, 5.504], [6.716, 5.608, 6.365], [8.341, 8.34, 14.058], [8.079, 3.522, 6.962], [2.84, 0.066, 7.136], [6.01, 0.874, 8.127], [5.611, 5.219, 10.415], [5.057, 2.26, 5.785], [9.622, 5.495, 6.164], [8.091, 1.804, 12.822], [5.448, 1.423, 11.074], [3.342, 8.028, 7.412], [1.396, 0.926, 5.057], [5.08, 5.308, 6.352], [1.516, 9.237, 12.754], [0.173, 5.046, 16.536], [7.493, 1.018, 7.448], [10.402, 9.268, 12.343], [6.208, 4.563, 13.103], [1.676, 6.366, 5.951], [3.078, 4.661, 10.154], [6.82, 8.024, 11.058], [9.873, 3.067, 9.339], [4.261, 6.503, 5.554], [3.553, 9.616, 9.491], [7.978, 7.469, 17.99], [0.707, 5.04, 6.301], [8.838, 9.327, 12.897], [0.707, 1.94, 7.329], [4.592, 2.607, 10.353], [5.08, 1.998, 7.398], [4.314, 0.624, 11.939], [9.133, 4.731, 22.404], [5.602, 10.252, 20.192], [7.436, 2.369, 18.089], [3.882, 2.144, 23.509], [7.382, 2.145, 23.511], [3.785, 2.534, 18.121], [5.63, 6.093, 23.884], [2.177, 9.0, 18.844], [2.206, 10.289, 20.351], [2.193, 7.513, 20.207], [9.173, 7.542, 20.166], [9.259, 8.995, 18.67], [0.378, 8.868, 22.128], [9.134, 3.289, 23.933], [3.881, 8.867, 22.125], [3.759, 7.802, 18.195], [0.212, 5.21, 18.205], [3.885, 6.145, 21.926], [7.32, 4.908, 18.336], [0.5, 7.823, 18.374], [7.376, 8.866, 22.126], [9.126, 9.98, 22.411], [7.379, 6.147, 21.926], [9.127, 0.845, 23.884], [3.906, 5.024, 18.24], [0.393, 6.415, 19.869], [5.629, 9.983, 22.414], [7.386, 3.617, 22.118], [2.13, 3.286, 23.927], [0.369, 1.246, 19.825], [5.633, 2.302, 19.885], [5.594, 3.717, 18.344], [9.059, 2.264, 20.055], [0.382, 6.147, 21.924], [5.634, 4.733, 22.402], [5.63, 0.848, 23.89], [0.378, 7.39, 23.514], [7.409, 10.137, 18.345], [3.88, 7.391, 23.514], [6.089, 8.976, 16.347], [9.125, 8.535, 23.938], [5.603, 5.028, 20.229], [9.012, 3.664, 18.538], [2.086, 4.985, 20.148], [7.457, 6.351, 19.736], [0.38, 2.144, 23.508], [2.129, 6.091, 23.88], [3.884, 3.615, 22.116], [2.13, 0.844, 23.881], [0.377, 0.896, 21.925], [9.153, 4.97, 20.222], [7.346, 1.11, 19.792], [7.376, 7.391, 23.515], [1.616, 4.307, 16.38], [2.16, 3.716, 18.482], [2.129, 9.978, 22.409], [5.475, 9.046, 18.343], [3.955, 6.359, 19.742], [9.352, 9.218, 16.487], [9.119, 10.274, 20.281], [2.149, 2.289, 20.024], [5.762, 7.527, 19.678], [3.887, 0.896, 21.927], [2.129, 8.534, 23.937], [3.894, 1.195, 19.772], [0.494, 10.302, 18.437], [7.377, 0.897, 21.928], [0.382, 3.616, 22.114], [5.627, 8.538, 23.943], [2.133, 4.73, 22.402], [9.13, 6.093, 23.882], [5.632, 3.291, 23.929], [3.724, 1.881, 14.293], [3.789, 3.959, 14.985], [0.342, 2.657, 18.3], [9.252, 4.243, 16.38], [1.085, 8.556, 15.982], [0.78, 6.339, 11.388], [10.438, 6.518, 15.838], [7.883, 9.173, 11.55], [5.704, 3.678, 16.222], [5.79, 7.742, 14.472], [7.618, 0.296, 16.105], [8.524, 7.371, 16.034], [7.225, 4.247, 15.034], [2.61, 2.645, 12.023], [7.074, 6.226, 15.322], [9.312, 10.203, 9.201], [3.827, 10.286, 18.29]]}, "structure_after_r2SCAN": {"cell_angstrom": [10.5, 10.5, 29.0], "elements": "O O Si O O O O O O Si Si O Si Si Si O O O Si O O O Si O O O Si Si O O Si O O O Si O Si O O Si O O O O O Si O Si O Si Si O O Si Si Si O O O O O Si O O O O Si Si O O O O Hf O O Hf Hf O O Hf O O O Hf O O O O O O O O O Hf O O O Hf Hf O O Hf O Hf O O Hf O Hf O Hf O O O Hf O Hf Hf O O O O O Hf Hf O Hf Hf Hf Hf O O O O O O Hf O O O O Hf O O O Pb O O Pb Pb O O O Pb Pb Sc Sc O O Pb O", "tags": "01111011100000101111101111100001011011100010001001100011011011101101010121122121111122211211222211222111122221212111122222112112111111221122222211111111111111111", "positions_angstrom": [[4.499, 5.243, 7.881], [1.96, 2.458, 9.494], [6.705, 5.113, 11.603], [7.134, 6.712, 11.851], [2.598, 8.662, 11.654], [5.368, 9.921, 7.711], [8.466, 2.84, 13.811], [8.496, 0.342, 13.228], [9.264, 8.482, 8.112], [0.792, 3.009, 8.532], [7.914, 2.068, 6.258], [8.447, 5.785, 8.391], [2.76, 0.124, 5.517], [0.438, 2.083, 5.747], [8.709, 7.254, 9.036], [2.792, 8.955, 5.104], [0.054, 4.265, 11.496], [7.15, 7.757, 9.401], [9.355, 3.518, 10.778], [7.943, 4.308, 10.886], [1.034, 8.35, 13.71], [0.823, 3.657, 5.362], [3.81, 8.472, 10.607], [6.245, 0.811, 9.72], [9.632, 7.094, 10.335], [6.6, 1.815, 12.101], [3.309, 1.338, 12.899], [3.788, 9.513, 7.905], [1.086, 4.467, 7.813], [6.609, 2.054, 5.252], [2.963, 7.455, 5.935], [3.714, 7.029, 9.867], [4.731, 3.863, 5.627], [9.072, 2.012, 11.35], [4.301, 5.55, 9.506], [4.02, 1.155, 5.099], [3.06, 3.061, 10.532], [2.077, 0.266, 13.11], [5.322, 8.547, 11.211], [8.201, 5.135, 6.934], [9.337, 1.757, 5.504], [6.716, 5.608, 6.365], [8.727, 8.358, 13.812], [8.079, 3.522, 6.962], [2.84, 0.066, 7.136], [6.01, 0.874, 8.127], [5.647, 5.271, 10.324], [5.057, 2.26, 5.785], [9.622, 5.495, 6.164], [8.129, 1.826, 12.668], [5.47, 1.433, 11.04], [3.342, 8.028, 7.412], [1.396, 0.926, 5.057], [5.08, 5.308, 6.352], [1.442, 9.382, 12.589], [1.124, 4.897, 16.393], [7.493, 1.018, 7.448], [10.448, 9.625, 11.878], [6.192, 4.57, 12.989], [1.676, 6.366, 5.951], [3.096, 4.641, 10.158], [6.839, 8.017, 10.951], [9.847, 3.109, 9.244], [4.261, 6.503, 5.554], [3.52, 9.606, 9.483], [9.07, 7.279, 17.775], [0.707, 5.04, 6.301], [8.965, 9.414, 12.629], [0.707, 1.94, 7.329], [4.606, 2.598, 10.29], [5.08, 1.998, 7.398], [4.342, 0.575, 11.825], [10.203, 4.57, 22.218], [6.672, 10.072, 20.01], [8.511, 2.173, 17.926], [4.952, 1.983, 23.324], [8.452, 1.984, 23.326], [4.846, 2.366, 17.993], [6.701, 5.932, 23.699], [3.251, 8.838, 18.626], [3.263, 10.119, 20.148], [3.256, 7.36, 20.008], [10.239, 7.381, 19.956], [10.346, 8.826, 18.466], [1.448, 8.706, 21.942], [10.204, 3.128, 23.748], [4.951, 8.706, 21.939], [4.846, 7.631, 18.014], [1.048, 5.08, 18.042], [4.956, 5.984, 21.74], [8.383, 4.729, 18.098], [1.593, 7.654, 18.138], [8.446, 8.704, 21.941], [10.196, 9.818, 22.225], [8.45, 5.986, 21.74], [10.197, 0.684, 23.698], [4.952, 4.861, 18.09], [1.46, 6.266, 19.68], [6.699, 9.822, 22.228], [8.456, 3.455, 21.932], [3.201, 3.125, 23.742], [1.448, 1.056, 19.645], [6.702, 2.114, 19.748], [6.619, 3.55, 18.264], [10.126, 2.088, 19.926], [1.452, 5.986, 21.739], [6.704, 4.572, 22.217], [6.7, 0.687, 23.704], [1.448, 7.229, 23.328], [8.494, 9.952, 18.192], [4.95, 7.23, 23.328], [7.226, 8.771, 16.23], [10.196, 8.374, 23.753], [6.678, 4.863, 20.038], [10.078, 3.475, 18.452], [3.104, 4.829, 19.928], [8.538, 6.165, 19.533], [1.45, 1.982, 23.322], [3.199, 5.93, 23.695], [4.954, 3.454, 21.93], [3.2, 0.683, 23.695], [1.448, 0.735, 21.739], [10.176, 4.803, 20.078], [8.416, 0.926, 19.633], [8.446, 7.23, 23.329], [2.588, 4.231, 16.292], [3.227, 3.542, 18.293], [3.199, 9.817, 22.223], [6.543, 8.873, 18.193], [5.015, 6.208, 19.562], [10.412, 9.085, 16.288], [10.224, 10.1, 20.083], [3.204, 2.122, 19.849], [6.849, 7.344, 19.495], [4.958, 0.735, 21.741], [3.2, 8.373, 23.751], [4.949, 1.017, 19.607], [1.576, 10.136, 18.21], [8.447, 0.736, 21.742], [1.452, 3.455, 21.928], [6.697, 8.376, 23.757], [3.204, 4.569, 22.217], [10.2, 5.932, 23.697], [6.702, 3.13, 23.743], [4.056, 1.796, 14.2], [4.85, 3.861, 14.786], [1.392, 2.501, 18.152], [10.273, 3.951, 16.194], [2.022, 8.326, 15.686], [0.833, 6.258, 11.419], [11.298, 6.32, 15.644], [7.901, 9.203, 11.374], [6.677, 3.506, 16.183], [6.591, 7.474, 14.423], [8.61, 0.17, 16.001], [9.43, 7.352, 15.811], [8.363, 4.093, 15.419], [2.692, 2.622, 12.035], [8.122, 6.024, 15.074], [9.279, 10.336, 9.271], [4.908, 10.125, 18.098]]}, "run_times": ["melt and quench of 2 cells with the learned potential PET-MAD, 64 runs (161 atoms): 2,574 to 8,389 s each on 4 vCPUs (AMD EPYC, Intel Xeon).", "r²SCAN relaxation, 128 runs (161 atoms): 114 to 1,259 s each on 16 vCPUs (AMD EPYC, Intel Xeon).", "HSE06 single point, 4 runs (161 atoms): 429 to 962 s each on 16 vCPUs (AMD EPYC, Intel Xeon)."]}